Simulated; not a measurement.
{"formula": "SrCuZn(PO4)2", "space_group": "P-1", "property": "Bader charges", "method": {"name": "r²SCAN+U (U = 3 eV on Cu), with Bader's analysis of the density", "program": "our DFT code", "known_error": "In our tests on over 100 crystals, our DFT code's and VASP's mean charges of an element differed by 0.01 e in the median, and by about 0.3 e at most, in perchlorates, where our DFT code's match a calculation with all the electrons."}, "notes": ["Sites are numbered by element in the order of the structure's list, and are given only where an element's atoms differ by 0.05 e or more.", "A Bader charge is not an oxidation state: in a salt it's usually smaller, and in an alloy it also counts how the atoms share the space.", "Our own script averages the atoms' charges, and gives any maximum of the density on a bond between two like atoms of a non-metal or metalloid to those atoms.", "The remaining notes are on the crystal's structure and ground state.", "In our tests on ten oxides and oxychlorides of divalent Cu, the gap in r²SCAN with a U missed measured ones by 0.4 eV on average, and was from 1.0 too narrow to 0.4 too wide.", "r²SCAN+U can choose the wrong magnetic order, or give one to a crystal that really has none."], "caution": "The crystal's structure or ground state is in some doubt; see the notes after the results.", "structure": {"cell": {"a": 5.551, "b": 6.693, "c": 9.133, "alpha": 109.18, "beta": 102.07, "gamma": 99.44}, "sites": [["Sr", "2i", 0.2452, 0.2005, 0.4408], ["Cu", "2i", 0.1364, 0.8498, 0.0458], ["Zn", "2i", 0.4978, 0.4037, 0.1407], ["P", "2i", 0.1041, 0.5758, 0.2606], ["P", "2i", 0.3411, 0.0244, 0.7983], ["O", "2i", 0.1206, 0.9319, 0.8562], ["O", "2i", 0.1261, 0.4076, 0.1], ["O", "2i", 0.1501, 0.8013, 0.2488], ["O", "2i", 0.1582, 0.4811, 0.71], ["O", "2i", 0.2429, 0.988, 0.6219], ["O", "2i", 0.3168, 0.5627, 0.3914], ["O", "2i", 0.4445, 0.0997, 0.1772], ["O", "2i", 0.463, 0.2696, 0.906]], "relaxed_in": "r²SCAN+U (U = 3 eV on Cu)", "starting_structure": "a calculated one from the Materials Project"}, "values": {"mean_charges_e": {"Sr": 1.71, "Cu": 1.3, "Zn": 1.42, "P": 3.87, "O": -1.52}, "charges_of_unlike_sites_e": {"O1": -1.51, "O2": -1.46, "O3": -1.51, "O4": -1.53, "O5": -1.57, "O6": -1.57, "O7": -1.49, "O8": -1.52}, "mean_basin_volumes_Å3": {"Sr": 16.9, "Cu": 9.1, "Zn": 9.6, "P": 2.8, "O": 13.8}}, "ground_state": {"method": "r²SCAN+U", "program": "our DFT code", "energy_above_hull_meV_per_atom": 9, "magnetic_order": "antiferromagnetic", "kind_of_order_is_decided_in_this_method": false}, "notes_on_the_results": {"notes": ["The remaining notes are on the crystal's structure and ground state.", "The magnetic order is undecided, since the lowest states are too close to rank with confidence.", "The gap depends on the order: in r²SCAN+U and on the same k-points, another state, with a net moment of 1.0 μB per formula unit, has a gap that is 0.07 eV narrower."]}, "run_times": {"this_property": ["Our DFT code, r²SCAN+U single point with Bader charges (26 atoms, 140 k-points, spin-polarised): 1.8 min on 16 vCPUs (AMD EPYC)."]}}